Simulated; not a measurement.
{"formula": "GdBi", "space_group": "Fm-3m", "property": "magnetic ground state among collinear orders", "method": {"name": "r²SCAN+rVV10", "program": "dft", "known_error": "On compounds whose moments are Gd's in our tests, it told rightly whether a magnet has a net moment or is an antiferromagnet in 74 of 88, and gave a net moment to 14 of the 68 antiferromagnets. Its competing phases and elements may have used one too. Put on one zero, their energies agreed within 0.13 meV per atom in nine of ten, but about one magnetic run in fifty ended in another state."}, "notes": ["The moments are spins alone, and a site's is that within a sphere whose radius is about 0.4 of its atom's shortest bond.", "The values with spin–orbit coupling rest on a further run, with no atom moved and the spins started along c. All the others leave it out."], "caution": "Some of these results are doubtful; see the notes after them.", "values": {"magnetic_order": "antiferromagnetic", "kind_of_order_is_decided_in_this_method": true, "net_moment_μB_per_formula_unit": 0.0, "site_moments_μB": {"Gd": [7.1, -7.1]}, "with_spin_orbit": {"sizes_of_spin_moments_μB": {"Gd": 7.08}}, "without_it_on_the_same_k_points": {"sizes_of_spin_moments_μB": {"Gd": 7.1}}, "list_of_orders": [{"order": "the ground state's order (spins opposed in half of the Gd–Gd pairs at 4.49 Å and all at 6.34 Å)", "energy_meV_per_magnetic_atom": -11.2}, {"order": "spins opposed in 2/3 of the Gd–Gd pairs at 4.49 Å and 1/3 at 6.34 Å", "energy_meV_per_magnetic_atom": -2.1}, {"order": "parallel spins", "energy_meV_per_magnetic_atom": 0}, {"order": "spins opposed in 2/3 of the Gd–Gd pairs at 4.49 Å and none at 6.34 Å", "energy_meV_per_magnetic_atom": 0.3}]}, "structure": {"cell": {"a": 6.345}, "sites": [["Gd", "4a", 0, 0, 0], ["Bi", "4b", 0.5, 0.5, 0.5]], "relaxed_in": "r²SCAN+rVV10", "starting_structure": "a calculated one from the Materials Project"}, "measured": ["The measured magnetic order is antiferromagnetic, in a type-II pattern, by neutron diffraction, at low temperature (quoted by Kushnirenko et al., arXiv:2406.12039, 2024).", "A real order can be non-collinear, or repeat over a longer distance than any of the few arrangements that are calculated."], "ground_state": {"method": "r²SCAN+rVV10", "program": "dft", "energy_above_hull_meV_per_atom": 0}, "notes_on_the_results": {"notes": ["By their coarse meshes of k-points, the list's energies can be several meV off.", "Spins are opposed in half of the Gd–Gd pairs at 4.49 Å and in all at 6.35 Å. The spins form alternating (111) layers, 3.7 Å apart.", "This is the lowest state found from four collinear starts. The list's distances and energies, per Gd, are from rougher runs with fewer k-points, on the structure relaxed from parallel spins. With the two compared states relaxed and with the full k-points, this state lies 11.7 meV per Gd below parallel spins.", "Spin–orbit coupling takes the ground state's density of states at the Fermi level from 0.12 to 0.17 per eV per atom.", "r²SCAN+rVV10 can choose the wrong magnetic order in a metal."]}}